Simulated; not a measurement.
{"material": "A free film of non-polar orthorhombic (Pbcn) Hf0.5Zr0.5O2 with (100) faces, 6 layers of cations thick, at its crystal's own lattice, with 2 × (H2O taken up) on each face of the cell", "series": ["A free film of Hf0.5Zr0.5O2 with faces that come from the fluorite cube's {100}, 6 layers of cations thick, at its crystal's own lattice, with 2 × (H2O taken up) on each face of the cell. What changes is the phase and its face.", "A free film of non-polar orthorhombic (Pbcn) Hf0.5Zr0.5O2 with (100) faces, 6 layers of cations thick, at its crystal's own lattice, with both faces ended alike. What changes is the ending.", "A free film of a compound in the phase non-polar orthorhombic (Pbcn) with (100) faces, 6 layers of cations thick, at its crystal's own lattice, with 2 × (H2O taken up) on each face of the cell. What changes is the compound.", "A free film of non-polar orthorhombic (Pbcn) Hf0.5Zr0.5O2 with (100) faces, 6 layers of cations thick, at its crystal's own lattice, with n × (H2O taken up) on each face of the cell. What changes is the number n."], "method": "Plane-wave PAW DFT in VASP 6.6.1, with static nuclei and a 600 eV cutoff, on a neutral periodic film of Hf6Zr6O28H8 with 14 Å of vacuum and a dipole correction. It was cut from the crystal's r²SCAN+rVV10 structure (indexed on a cell of 4.949, 5.694 and 5.209 Å at 90.0°, 90.0° and 90.0°), with a face of 5.209 × 5.694 Å at 90.0°. Hf and Zr fill alternate planes, which cross the film. Energies are on a 2×2 k-mesh that is shifted off Γ. Levels are on a 2×2 one with Γ, which can miss a band's edge, and so are HSE06's energies, as differences from r²SCAN+rVV10's. One-shot HSE06 is HSE06's energy and levels on r²SCAN+rVV10's orbitals, without self-consistency. There is no vibrational energy, substrate or electrode. The learned potential PET-MAD, with an electrostatic term of ours, relaxed 1126 arrangements of a face on 2 cuts of the crystal, with the inside held, and then 64 whole films. It also relaxed 3 starts made from the forms that like films take at another thickness or strain, in a smaller cell or in a like compound, or from its own with Hf and Zr exchanged. With steps from PET-MAD, r²SCAN+rVV10 relaxed 4 structures, and this is the lowest that keeps the phase. The others ended +0.02, +0.04 and +0.09 eV from it. No larger cell was searched, and no other phase unless this film or a like one fell into it. Every atom was free, with no symmetry. The other functionals' values are single points on that structure and on its crystal's. By our own marks, a film keeps its phase if at most a twentieth of its middle layers' bonds break, as few are new, and as vectors they lie within 0.35 Å of the crystal's on average. A bond that moves by over 1.2 Å counts as broken.", "known_errors": ["r²SCAN+rVV10's adsorption energies of water, with no vibrations, against 10 heats measured on oxides' powders: 39% off on average (our mark is 25%), and 10 are too large in size; the changes between them are 59% off (mark 50%), and 26 of 33 go the right way. This missed our marks.", "r²SCAN+rVV10's adsorption energies of water and ammonia, with no vibrations, against 6 from thermal desorption off single faces of TiO2 and MgO: 24% off on average (our mark is 25%), and 5 are too large in size; the changes between them are 40% off (mark 50%), and 6 of 6 go the right way. This met our marks.", "r²SCAN+rVV10's surface energies with water, against 7 measured on powders: 62% off on average (our mark is 25%), and 0 are too large in size; the changes between them are 92% off (mark 50%), and 13 of 17 go the right way. This missed our marks.", "The crystals' ionisation energies in HSE06, one-shot or self-consistent, against 9 from photoemission on oxides and GaN: 7% off on average (our mark is 10%), and 3 are too large in size; the changes between them are 71% off (mark 50%), and 24 of 27 go the right way. This missed our marks.", "A search with twice the effort, from another seed, found a lower form, by over 0.02 J/m², in 3 of 34 films with an ending or moved ions that keep their phase. The largest gain was 0.09 J/m², or 8% of their mean surface energy.", "The records give the forms so found, but a film with no such start may have missed as much.", "With hydrogen on the faces, the levels depend on which of several nearly tied arrangements is lowest. In 33 of our first 94 watered films with several forms, those within 0.1 eV of each other differed by over 0.5 eV in the vacuum's step, and by up to 1.9 eV, or 30% of an ionisation energy.", "In PBEsol, Quantum ESPRESSO's energies for each area differ from VASP's by 1.1% on average, in 82 of our bare films.", "On average over the 306 of our bare Hf0.5Zr0.5O2 films that had both, one-shot HSE06 differs from self-consistent HSE06 by 0.2% in the energy for each area, +0.05 eV (+0.6%) in the ionisation energy and +0.13 eV (+2.4%) in the gap."], "doubts": ["Some of these results are doubtful; see the notes after them."], "thickness_at_the_crystal's_density_nm": 1.48, "r²SCAN+rVV10_phase": "Of the 36 bonds that its middle has as cut, it has broken 0, and it has made 0 new. As vectors they lie 0.01 Å from the crystal's. The coordination there is 5.8. So it keeps its phase.", "energies": {"about": "The film's energy over that of its crystal and the gases, for the area of its two faces, so it's their mean. The cell takes up 4 H2O, as free molecules at 0 K.", "surface_energy_J_per_m2": {"r²SCAN+rVV10": -0.02, "r²SCAN": -0.068, "PBEsol": -0.11, "LDA": -0.366, "one-shot HSE06": 0.009, "HSE06": 0.003}, "the_compound's_usual_phase": "monoclinic (P2₁/c)", "the_film's_energy_over_that_phase's_crystal_and_the_gases_meV_per_cation": {"r²SCAN+rVV10": 125.7, "r²SCAN": 86.4, "PBEsol": 112.3, "LDA": 81.5, "one-shot HSE06": 84.9, "HSE06": 85.0}, "its_own_crystal's_part_of_that_meV_per_cation": {"r²SCAN+rVV10": 131.9, "r²SCAN": 107.4, "PBEsol": 146.2, "LDA": 194.4, "one-shot HSE06": 82.2, "HSE06": 84.1}, "coverage": "6.74 × (H2O taken up) per nm²", "energy_of_the_change_from_the_bare_film_eV": {"for": "each (H2O taken up)", "r²SCAN+rVV10": -2.108, "r²SCAN": -1.947, "PBEsol": -1.822, "LDA": -2.244, "one-shot HSE06": -1.738, "HSE06": -1.738, "methods_agree_on_the_sign": "yes"}}, "r²SCAN+rVV10_stress": {"about": "The film's stress beyond its crystal's, as the mean of its two faces. It's positive where a face would shrink, and x is along the cell's first axis.", "surface_stress_N_per_m": {"xx": -1.68, "yy": -0.28, "xy": -0.07}}, "levels_eV": {"the_top's_vacuum_over_the_bottom's": {"r²SCAN+rVV10": 0.0, "r²SCAN": 0.0, "PBEsol": 0.0, "LDA": 0.0, "HSE06": 0.0}, "about_the_edges": "Against the vacuum beside each face. The film's own edges are its last filled and first empty levels, wherever in the film they lie. The crystal's edges are those of the bulk, placed by the mean potential at the middle layers' cations, so they leave out surface states and confinement.", "the_film's_own_edges": {"r²SCAN+rVV10": {"top": {"ionisation_energy": 7.49, "electron_affinity": 2.21}, "bottom": {"ionisation_energy": 7.49, "electron_affinity": 2.21}, "gap": 5.28}, "one-shot HSE06": {"top": {"ionisation_energy": 8.28, "electron_affinity": 1.74}, "bottom": {"ionisation_energy": 8.28, "electron_affinity": 1.74}, "gap": 6.54}, "HSE06": {"top": {"ionisation_energy": 8.31, "electron_affinity": 1.88}, "bottom": {"ionisation_energy": 8.31, "electron_affinity": 1.88}, "gap": 6.43}}, "the_crystal's_edges": {"r²SCAN+rVV10": {"top": {"ionisation_energy": 7.5, "electron_affinity": 2.32}, "bottom": {"ionisation_energy": 7.5, "electron_affinity": 2.32}, "gap": 5.19}, "one-shot HSE06": {"top": {"ionisation_energy": 8.25, "electron_affinity": 1.86}, "bottom": {"ionisation_energy": 8.25, "electron_affinity": 1.86}, "gap": 6.4}, "HSE06": {"top": {"ionisation_energy": 8.29, "electron_affinity": 2.0}, "bottom": {"ionisation_energy": 8.29, "electron_affinity": 2.0}, "gap": 6.29}}, "change_in_the_crystal's_ionisation_energy_from_the_bare_film_as_the_faces'_mean": {"r²SCAN+rVV10": -0.43, "one-shot HSE06": -0.43, "HSE06": -0.39, "methods_agree_on_the_sign": "yes"}}, "r²SCAN+rVV10_structure": {"about": "Coordinations are Hoppe's effective ones, with their weighted bond lengths. An anion's charge is Bader's, with its hydrogens'. A face's anions are those down to 1.2 Å under its outer layer of cations.", "space_group_within_0.05_A": "Pc", "its_cut_leaves_two_like_faces": true, "the_crystal": {"coordination": 5.8, "bond_A": 2.089, "bader_charge_e": 2.68, "anions": ["8 O on 3 cations at 2.10 Å, -1.34 e"]}, "layers_of_cations_from_the_top": {"coordination": [5.8, 5.8, 5.8, 5.8, 5.8, 5.8], "bond_A": [2.082, 2.087, 2.088, 2.088, 2.087, 2.082], "bader_charge_e": [2.69, 2.68, 2.68, 2.68, 2.68, 2.69]}, "spacings_between_them_A": [2.481, 2.472, 2.475, 2.472, 2.481], "their_changes_from_the_crystal's_percent": [0.3, -0.1, 0.0, -0.1, 0.2], "each_face's_anions_and_any_foreign_ones_inside": {"top": ["2 O on 3 cations at 2.11 Å, -1.33 e", "2 OH on 1 cation at 2.01 Å, -0.68 e", "2 OH on 2 cations at 2.12 Å, -0.67 e"], "bottom": ["2 O on 3 cations at 2.11 Å, -1.33 e", "2 OH on 1 cation at 2.01 Å, -0.68 e", "2 OH on 2 cations at 2.12 Å, -0.67 e"]}, "cell_A": [[5.209, 0.0, 0.0], [0.0, 5.694, 0.0], [0.0, 0.0, 30.0]], "fractional_positions": {"H": "0.9788 0.0515 0.7659; 0.4711 0.9550 0.7658; 0.1491 0.7129 0.7575; 0.6485 0.2810 0.7569; 0.6485 0.7807 0.2432; 0.1490 0.2131 0.2426; 0.4709 0.4550 0.2342; 0.9787 0.5516 0.2341", "O": "0.6426 0.9330 0.7536; 0.1441 0.0645 0.7513; 0.0619 0.5828 0.7433; 0.5607 0.4124 0.7433; 0.9215 0.3919 0.6702; 0.4201 0.6019 0.6695; 0.4286 0.0972 0.6615; 0.9298 0.8947 0.6606; 0.5734 0.8947 0.5866; 0.0764 0.0979 0.5860; 0.0746 0.5969 0.5792; 0.5719 0.3957 0.5785; 0.9279 0.3940 0.5043; 0.4254 0.5983 0.5036; 0.4254 0.0983 0.4964; 0.9278 0.8940 0.4957; 0.5719 0.8956 0.4215; 0.0746 0.0969 0.4209; 0.0764 0.5980 0.4141; 0.5733 0.3947 0.4134; 0.9297 0.3947 0.3394; 0.4286 0.5971 0.3386; 0.4201 0.1018 0.3305; 0.9214 0.8919 0.3298; 0.5607 0.9123 0.2568; 0.0619 0.0830 0.2568; 0.1439 0.5647 0.2487; 0.6423 0.4329 0.2464", "Zr": "0.7395 0.6967 0.7067; 0.7515 0.1860 0.6237; 0.7505 0.6854 0.5413; 0.7505 0.1854 0.4587; 0.7514 0.6859 0.3763; 0.7393 0.1966 0.2934", "Hf": "0.2430 0.3085 0.7061; 0.2504 0.8152 0.6236; 0.2508 0.3153 0.5412; 0.2508 0.8153 0.4588; 0.2503 0.3152 0.3764; 0.2429 0.8084 0.2940"}}, "notes_on_the_results": {"doubts": ["The bare film that its change counts from is only metastable, 0.41 J/m² over one that has left the phase, in r²SCAN+rVV10."]}, "run_times": ["a crystal's r²SCAN+rVV10 relaxation in VASP, with steps from PET-MAD, 2 runs (12 atoms): 255 to 406 s each on 16 vCPUs (AMD EPYC).", "a search of the faces with the learned potential PET-MAD, 6 runs (36 to 48 atoms): 135 to 453 s each on 16 vCPUs (AMD EPYC, Intel Xeon).", "a film's r²SCAN+rVV10 relaxation in VASP, with steps from PET-MAD, 9 runs (36 to 48 atoms): 458 to 853 s each on 16 vCPUs (AMD EPYC, Intel Xeon).", "relaxations with the learned potential PET-MAD, 8 runs (36 to 48 atoms): 16 to 71 s each on 8 vCPUs (AMD EPYC, Intel Xeon).", "a film's single points in VASP, in r²SCAN+rVV10, r²SCAN, PBEsol and the LDA, with Bader's charges by critic2, 2 runs (36 to 48 atoms): 658 to 966 s each on 16 vCPUs (AMD EPYC, Intel Xeon).", "a film's one-shot HSE06 single point in VASP, after one in r²SCAN+rVV10, 2 runs (36 to 48 atoms): 544 to 556 s each on 16 vCPUs (AMD EPYC, Intel Xeon).", "a film's HSE06 single point in VASP, after one in r²SCAN+rVV10, 2 runs (36 to 48 atoms): 2,638 to 3,627 s each on 32 vCPUs (AMD EPYC).", "a crystal's single points in VASP, in r²SCAN+rVV10, r²SCAN, PBEsol and the LDA, with Bader's charges by critic2 (12 atoms): 195 s on 8 vCPUs (AMD EPYC).", "a crystal's one-shot HSE06 single point in VASP, after one in r²SCAN+rVV10, 3 runs (12 atoms): 107 to 210 s each on 8 vCPUs (AMD EPYC, Intel Xeon).", "a crystal's HSE06 single point in VASP, after one in r²SCAN+rVV10 (12 atoms): 754 s on 16 vCPUs (AMD EPYC).", "a crystal's single points in VASP, in r²SCAN+rVV10, r²SCAN, PBEsol and the LDA, with Bader's charges by critic2, 2 runs (12 atoms): 199 to 322 s each on 16 vCPUs (AMD EPYC, Intel Xeon).", "a crystal's HSE06 single point in VASP, after one in r²SCAN+rVV10, 2 runs (12 atoms): 631 to 929 s each on 32 vCPUs (AMD EPYC, Intel Xeon).", "a molecule's r²SCAN+rVV10 relaxation in VASP, and its single points in the other functionals (3 atoms): 457 s on 16 vCPUs (AMD EPYC)."]}